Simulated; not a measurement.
{"formula": "La7VO7Se5", "space_group": "Cmcm", "property": "refractive index and optical absorption", "method": {"name": "r²SCAN by independent particles, moved to HSE06's gap, without excitons, local fields, phonons or spin–orbit coupling", "program": "dft", "known_error": "We have no test on magnets, and in our tests on 54 other crystals with direct gaps over 1.2 eV, it missed the refractive index measured below the gap by 3% on average."}, "notes": ["HSE06 can hold up moments and open a false gap in a compound that is really a metal, as many with one d electron or a mixed valence are.", "The onsets share the error of HSE06's gap. In our tests on seven magnetic oxides of Ti or V, HSE06's gap was 0.9 to 2.2 eV wider than the measured one.", "Coordinates of k are in the reciprocal axes of the conventional cell.", "The remaining notes are on the crystal's structure and ground state.", "r²SCAN can choose the wrong magnetic order, or give one to a crystal that really has none."], "caution": "Some of these results are doubtful; see the notes after them.", "values": {"refractive_index_at_long_wavelengths": 2.27, "electronic_permittivity": 5.17, "refractive_index_at_589_nm": 2.38, "refractive_index_at_589_nm_by_polarisation": {"along a": 2.46, "along b": 2.32, "along c": 2.35}, "birefringence_at_long_wavelengths": 0.112, "birefringence_at_589_nm": 0.155, "abbe_number": null, "onset_of_direct_absorption_at_1_per_μm_eV": 2.35, "onset_above_band_gap_eV": 0.17, "onset_of_direct_absorption_at_10_per_μm_eV": 4.47, "direct_absorption_at_589_nm_per_μm": 0, "efficiency_of_an_ideal_solar_cell_0.5_μm_thick_by_direct_absorption_percent": 6.9}, "structure": {"cell": {"a": 3.998, "b": 12.922, "c": 32.334}, "sites": [["La", "4c", 0, 0.0589, 0.25], ["La", "8f", 0, 0.0369, 0.114], ["La", "8f", 0, 0.3234, 0.0629], ["La", "8f", 0, 0.3677, 0.187], ["V", "4a", 0, 0, 0], ["O", "4c", 0, 0.4672, 0.25], ["O", "8f", 0, 0.0231, 0.6831], ["O", "8f", 0, 0.0802, 0.5514], ["O", "8f", 0, 0.4423, 0.1174], ["Se", "4c", 0, 0.7485, 0.25], ["Se", "8f", 0, 0.2741, 0.6318], ["Se", "8f", 0, 0.38, 0.5297]], "relaxed_in": "r²SCAN", "starting_structure": "a calculated one from the Open Quantum Materials Database"}, "ground_state": {"method": "r²SCAN", "program": "dft", "energy_above_hull_meV_per_atom": 0, "magnetic_order": "ferromagnetic", "kind_of_order_is_decided_in_this_method": false}, "notes_on_the_results": {"notes": ["Every transition is moved up by 1.51 eV, which makes the least direct gap 2.35 eV, as in HSE06. The band gap in HSE06 is 2.18 eV, and without phonons nothing is absorbed between the two.", "The transition across r²SCAN's least direct gap, at a point near k = (0.26, 0.43, 0), is weak: its Kane energy 2|p|²/m is 0.03 eV, as a mean over polarisations (0.06 along a, 0.04 along b and 0.00 along c). Several states lie at each end, and the Kane energy is summed over those at one end. The first transition at that point whose mean Kane energy is 1 eV or more lies 2.53 eV higher.", "Some polarisation reaches 1 per μm at 2.35 eV, and each has done so by 2.86 eV. But they don't all reach it at once until 3.55 eV. By axis, it is first reached at 2.35 eV along a, 2.35 eV along b and 2.85 eV along c.", "Up to 9 eV, the mean ε₂, smoothed by 0.1 eV, has peaks of 6.9 at 6.5 eV and 6.8 at 7.9 eV.", "The mean index rises by 0.0246 from 656 to 486 nm, for an Abbe number of 56.1, which doesn't count, since the crystal absorbs at or near those wavelengths.", "Sunlight (AM1.5G) offers 10.9 mA/cm² above the band gap of 2.18 eV, of which a film 500 nm thick on a mirror, with no reflection at its front, absorbs 4.0 by direct transitions. With only the radiative loss of a perfect absorber with that gap, a film's efficiency would be 6.9%. That is as uncertain as the absorption near the edge.", "The shift exceeds the gap that it corrects, so the strength of the absorption near the edge is uncertain. Where that absorption is strong, the index is uncertain too, even at long wavelengths. In a magnet one shift for all transitions is crude, and those within an ion's own shell, which colour many such crystals, are missing. Its magnetic order, with its orbitals, has less symmetry than the given structure, and so adds to any difference between polarisations. Domains, or warmth, would average that part out. r²SCAN misplaces the f levels of La, so the transitions from or to them are unreliable.", "The order of its spins splits polarisations that the given structure makes alike, so the spread of the onsets is unsure, and the birefringence may owe something to that order.", "The remaining notes are on the crystal's structure and ground state.", "The magnetic order is undecided, since the lowest states are too close to rank with confidence.", "A distortion to a lower symmetry shifts atoms by up to 0.04 Å, which is averaged out in the structure that is given.", "Without a U, the gap in r²SCAN of a compound with moments on an open d shell can be several times too narrow."]}, "run_times": {"this_property": ["HSE06 single point with band energies (40 atoms, 12 k-points, bands at 10 k-points, spin-polarised): 3.9 min on 32 vCPUs (AMD EPYC).", "r²SCAN single point with independent-particle optics (40 atoms, 60 k-points, 30-point k-mesh for the optics, 550 bands, k·p interpolation between the k-points, spin-polarised): 6.5 min on 16 vCPUs (AMD EPYC).", "r²SCAN single point with independent-particle optics (40 atoms, 60 k-points, 1 k-point for the optics, 234 empty bands, spin-polarised): 8.1 min on 16 vCPUs (AMD EPYC).", "Together these used 5.9 vCPU-hours."]}}